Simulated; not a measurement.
{"formula": "CuGaS2", "space_group": "I-42d", "property": "the elastic constants, and the bulk, shear and Young's moduli, in a hybrid", "method": {"name": "small strains in a hybrid, starting from the crystal as relaxed in B3LYP", "program": "dft", "run_in": "B3LYP", "as_run": ["The DFT code strained the relaxed crystal in B3LYP. Its stresses are corrected for a coarse k-mesh by runs of r²SCAN."], "in_general": "The crystal is strained slightly along each independent direction, in the hybrid that relaxed it and its own magnetic order. Each cell's atoms are relaxed on a coarse k-mesh, and r²SCAN's change of stress on a fine one corrects for that, except in a magnetic or correlated insulator, or where a strain nearly closes r²SCAN's gap. The moduli are Hill's means at 0 K. The DFT code relaxes the crystal and each strained cell's atoms, and gives the stresses. Our own scripts combine them and fit the constants."}, "notes": ["The DFT code strained the relaxed crystal in B3LYP. Its stresses are corrected for a coarse k-mesh by runs of r²SCAN."], "structure": {"cell": {"a": 5.449, "c": 10.691}, "sites": [["Cu", "4a", 0, 0, 0], ["Ga", "4b", 0, 0, 0.5], ["S", "8d", 0.2574, 0.25, 0.125]], "relaxed_in": "B3LYP", "starting_structure": "a measured one from the Crystallography Open Database"}, "values": {"bulk_modulus_in_GPa": 69, "shear_modulus_in_GPa": 37, "Young's_modulus_in_GPa": 95}, "notes_on_the_results": {"notes": ["Elastic constants in GPa (atoms relaxed under strains of about 1%, x along a and y in the plane of a and b): C₁₁ = 99.2, C₁₂ = 51.6, C₁₃ = 54.6, C₃₃ = 103, C₄₄ = 51.3, C₆₆ = 50.0.", "A polycrystal, by Hill's mean: bulk modulus 69.2 GPa, shear modulus 37.3 GPa, Young's modulus 94.9 GPa, Poisson's ratio 0.27.", "Held at the hybrid's lattice and not its own, and with its atoms relaxed, r²SCAN gives a bulk modulus of 61.7 GPa and a shear modulus of 37.9 GPa."]}, "run_times": {"this_calculation": ["r²SCAN relaxation in a fixed cell for the elastic constants, 5 runs (8 atoms, 392 k-points): from 16 s (3 steps) to 45 s (5 steps) on 16 vCPUs (AMD EPYC), summing to 2.3 min.", "B3LYP relaxation in a fixed cell for the elastic constants, 4 runs (8 atoms, 75 k-points): from 86 s (4 steps) to 2.0 min (3 steps) on 16 vCPUs (AMD EPYC), summing to 6.9 min.", "r²SCAN single point for the elastic constants, 8 runs (8 atoms): from 4 s (75 k-points) to 17 s (392 k-points) on 4 vCPUs (AMD EPYC), summing to 77 s.", "Together these used 2.5 vCPU-hours."]}}